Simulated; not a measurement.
{"formula": "Sr4CoTaO8", "space_group": "Cmmm", "property": "quasiparticle band gap", "method": {"name": "G₀W₀ from r²SCAN with the DFT code's correction for the incomplete basis, without phonons or spin–orbit coupling, but for the values that name the coupling", "program": "The DFT code, with the basis correction from", "known_error": "In our tests on 9 compounds of Fe, Co or Ni, G₀W₀ from r²SCAN with the basis correction and the self-energy's diagonal alone missed 9 measured band gaps by 0.3 eV on average (by 35% in the median) and by 0.4 at worst, and was too wide in 8 and too narrow in 1. Spin–orbit coupling was included in 7 of those tests."}, "notes": ["If the gap lies between d levels of Co, it is among the least sure in GW, and can change by over 0.5 eV with the functional that GW starts from.", "For the gap with spin–orbit coupling, each band edge is moved as the coupling moves it in r²SCAN.", "Excitons absorb light below this gap: by some tens of meV in a covalent semiconductor, by up to several tenths of an eV in an oxide, and by 1 to 4 eV where molecular ions or separate groups, such as NO₂⁻ or VO₄³⁻, hold them.", "Coordinates of k are in the reciprocal axes of the conventional cell."], "structure": {"cell": {"a": 5.462, "b": 12.661, "c": 5.445}, "sites": [["Sr", "4i", 0, 0.3514, 0], ["Sr", "4j", 0, 0.1443, 0.5], ["Co", "2a", 0, 0, 0], ["Ta", "2c", 0.5, 0, 0.5], ["O", "4i", 0, 0.1575, 0], ["O", "4j", 0, 0.3403, 0.5], ["O", "8o", 0.2468, 0, 0.247]], "relaxed_in": "r²SCAN+U (U = 2.3 eV on Co)", "starting_structure": "a calculated one, made by putting other elements into a structure from the Materials Project or the Crystallography Open Database and relaxing it with the learned potential PET-OMat"}, "values": {"band_gap_eV": 3.05, "gap_type": "direct, or nearly so", "valence_top_at": "zone-boundary point k = (0, 1, 0)", "conduction_bottom_at": "zone-boundary point k = (0, 1, 0)", "least_direct_gap_eV": 3.05, "numerical_error_eV": 0.25, "quasiparticle_weight_at_valence_top": 0.7, "quasiparticle_weight_at_conduction_bottom": 0.71, "gap_between_the_same_states_in_r²SCAN_eV": 1.7, "gap_between_the_same_states_with_bare_exchange_eV": 17.2, "band_gap_with_spin_orbit_eV": 3.03, "least_direct_gap_with_spin_orbit_eV": 3.03}, "ground_state": {"method": "r²SCAN+U", "program": "dft", "energy_above_hull_meV_per_atom": 0, "band_gap_eV": 2.44, "band_gap_with_spin_orbit_eV": 2.44, "magnetic_order": "none"}, "notes_on_the_results": {"notes": ["G₀W₀ starts from r²SCAN without the U, whose gap on this structure is 1.69 eV.", "Other k-points, in another valley or along a flat band, lie so near an edge in energy that whether the gap is direct is too close to tell. Taken at face value, the valence band is 0.04 eV lower at a point near k = (0, 1, 0.33) than at the zone-boundary point k = (0, 1, 0), and the conduction band is about as high at Γ as at the zone-boundary point k = (0, 1, 0).", "On 36 k-points, with the screening and the empty bands cut off at 100 eV, G₀W₀'s gap is an unconverged 3.35 eV between the final edge states. Extrapolating the mesh, from 15 and 36 points, changes that by 0.00 eV. The DFT code's own correction for the incomplete basis, taken from two further runs on that finer mesh, one without it and one with it and with the program's own choice of bands and screening cutoff, changes it by −0.31 eV. The numerical error is about ±0.25 eV, mostly from the basis. The basis's share of that error isn't measured for this crystal, but is taken as 40% of the correction, and at least 0.25 eV.", "The compact d levels of Co converge very slowly with the basis in GW, so where they form a band edge, the gap rests on the DFT code's correction for that basis, and may be off by a few tenths of an eV. Its accuracy isn't established for Co, where the error may be larger.", "Spin–orbit coupling changes r²SCAN's gap by under 0.02 eV.", "As is usual, this G₀W₀ takes only the self-energy's diagonal, and linearises the quasiparticle equation. The weights Z are from the runs without the basis correction.", "The DFT code gives the quasiparticle levels and their correction for the basis, and our own scripts extrapolate them in k-points and interpolate them onto a denser mesh of k-points."]}, "run_times": {"this_property": ["G₀W₀@r²SCAN quasiparticle energies with their ground state (14 atoms, 15 k-points, 486 bands, 100 eV screening cutoff): 17 s on 4 vCPUs (AMD EPYC).", "G₀W₀@r²SCAN quasiparticle energies with their ground state (14 atoms, 36 k-points, 486 bands, 100 eV screening cutoff): 15 s on 16 vCPUs (AMD EPYC).", "r²SCAN+U single point with band energies (14 atoms, 200 k-points, bands at 13 k-points): 12 s on 4 vCPUs (AMD EPYC).", "G₀W₀@r²SCAN quasiparticle energies without the basis correction, with their ground state (14 atoms, 36 k-points, 486 bands, 100 eV screening cutoff): 32 s on 4 vCPUs (Intel Xeon).", "G₀W₀@r²SCAN quasiparticle energies with the basis correction, with their ground state (14 atoms, 36 k-points, 324 bands, 101 eV screening cutoff): 37 s on 4 vCPUs (Intel Xeon).", "r²SCAN single point, 2 runs (14 atoms): 9 s (75 k-points) and 14 s (200 k-points) on 4 vCPUs (AMD EPYC).", "r²SCAN single point with band energies, 2 runs (14 atoms, 75 k-points): 8 s (bands at 4 k-points) and 18 s (bands at 62 k-points) on 4 vCPUs (AMD EPYC).", "r²SCAN+SOC single point with band energies (14 atoms, 75 k-points, with a search for the band edges over many further k-points): 13 s on 16 vCPUs (AMD EPYC).", "Together these used 17 vCPU-minutes."]}}